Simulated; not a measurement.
{"formula": "Fr3VBr6", "space_group": "R-3c", "property": "magnetic ground state among collinear orders", "method": {"name": "r²SCAN+U+rVV10 (U = 1 eV on V)", "program": "dft", "known_error": "On oxides and halides with a U in our tests, it told rightly whether a magnet has a net moment or is an antiferromagnet in 158 of 184, missed measured ordered moments by 0.3 μB on average, and gave an order to 10 of 11 that really have none."}, "notes": ["The moments are spins alone, and a site's is that within a sphere whose radius is about 0.4 of its atom's shortest bond.", "The values with spin–orbit coupling rest on a further run, with no atom moved and the spins started along c. All the others leave it out.", "Nearly all the compounds of Fr from which the hull is built are copies of like elements' compounds, so a missing competing phase is likelier than usual.", "In our tests on five chlorides and bromides, the gap in r²SCAN with a U was up to 1.5 eV too narrow."], "caution": "Some of these results are doubtful; see the notes after them.", "values": {"magnetic_order": "ferromagnetic", "kind_of_order_is_decided_in_this_method": false, "net_moment_μB_per_formula_unit": 2.0, "magnetisation_T": 0.055, "site_moments_μB": {"V": 1.86}, "with_spin_orbit": {"sizes_of_spin_moments_μB": {"V": 1.86}, "net_spin_moment_μB_per_formula_unit": 2.0}, "without_it_on_the_same_k_points": {"sizes_of_spin_moments_μB": {"V": 1.86}, "net_spin_moment_μB_per_formula_unit": 2.0}, "list_of_orders": [{"order": "parallel spins", "energy_meV_per_magnetic_atom": 0}, {"order": "spins opposed in half of the V–V pairs at 8.15 Å", "energy_meV_per_magnetic_atom": 0.1}, {"order": "spins opposed in 1/3 of the V–V pairs at 8.15 Å", "energy_meV_per_magnetic_atom": 0.1}, {"order": "spins opposed in all of the V–V pairs at 8.15 Å", "energy_meV_per_magnetic_atom": 0.1}]}, "structure": {"cell": {"a": 13.278, "c": 16.667}, "sites": [["Fr", "18e", 0.3501, 0, 0.25], ["V", "6b", 0, 0, 0], ["Br", "36f", 0.01, 0.1622, 0.4098]], "relaxed_in": "r²SCAN+U+rVV10 (U = 1 eV on V)", "starting_structure": "a guess, made by putting other elements into another crystal's structure, with its cell estimated from like compounds, by learned potentials and a fit to DFT's volumes"}, "ground_state": {"method": "r²SCAN+U+rVV10", "program": "dft", "energy_above_hull_meV_per_atom": 48}, "notes_on_the_results": {"notes": ["By their coarse meshes of k-points, the list's energies can be several meV off.", "The magnetic order is undecided, since the lowest states are too close to rank with confidence. One of them has opposed spins and no net moment, and the values are for another. The spins lie 8.2 Å or more apart and hardly couple, so they would be paramagnetic at all but the lowest temperatures.", "This is the lowest state found from six collinear starts. The list's distances and energies, per V, are from rougher runs with fewer k-points, on the structure relaxed from parallel spins. An order that turns over less often, as with two layers up and two down, or unevenly, as with one spin in four, lies closer to parallel spins, at +0.1 meV per V with the full k-points, but isn't counted as the best other state. In the rougher runs, an opposed order at +0.1 meV per V has a gap in r²SCAN+U+rVV10 that is 0.09 eV wider than parallel spins'. The list leaves out further states, from +0.1 up.", "The electrons with a U may settle in several states, and this is the lowest that a search found in this cell."]}}